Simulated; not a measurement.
{"formula": "La2NiIrZn4", "space_group": "Amm2", "property": "Bader charges", "method": {"name": "r²SCAN, with Bader's analysis of the density", "program": "our DFT code", "known_error": "In our tests on over 100 crystals, our DFT code's and VASP's mean charges of an element differed by 0.01 e in the median, and by about 0.3 e at most, in perchlorates, where our DFT code's match a calculation with all the electrons."}, "notes": ["Sites are numbered by element in the order of the structure's list, and are given only where an element's atoms differ by 0.05 e or more.", "A Bader charge is not an oxidation state: in a salt it's usually smaller, and in an alloy it also counts how the atoms share the space.", "Our own script averages the atoms' charges, and gives any maximum of the density on a bond between two like atoms of a non-metal or metalloid to those atoms.", "Electrons between the atoms, as in an electride, count as an atom's unless the density has a maximum there.", "The values leave out spin–orbit coupling."], "structure": {"cell": {"a": 7.626, "b": 4.051, "c": 9.928}, "sites": [["La", "2a", 0, 0, 0], ["La", "2b", 0.5, 0, 0.1167], ["Ni", "2a", 0, 0, 0.2688], ["Ir", "2b", 0.5, 0, 0.8418], ["Zn", "4c", 0.1902, 0, 0.7181], ["Zn", "4c", 0.2916, 0, 0.3929]], "relaxed_in": "r²SCAN", "starting_structure": "a calculated one from the Open Quantum Materials Database"}, "values": {"mean_charges_e": {"La": 1.38, "Ni": -0.72, "Ir": -1.4, "Zn": -0.16}, "charges_of_unlike_sites_e": {"La1": 1.34, "La2": 1.43, "Zn1": -0.2, "Zn2": -0.12}, "mean_basin_volumes_Å3": {"La": 22.1, "Ni": 16.2, "Ir": 23.6, "Zn": 17.3}}, "ground_state": {"method": "r²SCAN", "program": "our DFT code", "energy_above_hull_meV_per_atom": 10, "magnetic_order": "none"}, "run_times": {"this_property": ["Our DFT code, r²SCAN single point with Bader charges (8 atoms, 600 k-points): 57 s on 4 vCPUs (AMD EPYC)."]}}